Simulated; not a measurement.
{"formula": "HfSe2", "space_group": "R-3m", "property": "Seebeck coefficient against doping and temperature", "of": {"carriers": "electrons"}, "method": {"name": "Boltzmann equation at a constant relaxation time, on r²SCAN's bands with spin–orbit coupling and without rVV10", "program": "The DFT code and BoltzTraP2 26.3.1", "known_error": "In our tests on 18 doped crystals with gaps under 1 eV in r²SCAN, it missed 76 measured coefficients by 24 μV/K in the median, and nine in ten by under 100."}, "notes": ["BoltzTraP2 interpolated the bands from 311 k-points that symmetry leaves distinct, and misses further points near the edges by about 1 meV.", "Each mass is that of one parabolic band with as many electrons and the same conductivity or Seebeck coefficient. Those are of the electrons alone, and count the undoped crystal's own among them.", "The values without an axis are for grains of all orientations side by side.", "While one sign of carrier conducts, the coefficient depends on how the relaxation time changes with energy, and not on its length. The second set of values has scattering in proportion to the density of states, which in doped crystals missed measurements by more, nearly always falling short, and sometimes had the wrong sign.", "The highest power factor is sought among the dopings of 10¹⁷ to 10²¹ per cm³ that give the coefficient the carriers' own sign, and leave the Fermi level within 0.5 eV of the gap.", "Doping only moves the Fermi level in the static crystal's bands, which is crude at 10²¹ per cm³. Phonon drag and polarons are left out, and whether the crystal can be so doped or so heated isn't calculated.", "The remaining notes are on the crystal's structure and ground state.", "With spin–orbit coupling a gap in r²SCAN+rVV10 is usually too narrow, so it needn't be nearer the real one than the gap without."], "caution": "Some of these results are doubtful; see the notes after them.", "values": {"net_doping_per_cm3": [1e+18, 1e+19, 1e+20, 1e+21], "seebeck_coefficient_microvolt_per_K": {"300 K": [-536, -340, -157, -45], "600 K": [-469, -430, -240, -88], "900 K": [-94, -346, -292, -125]}, "seebeck_coefficient_with_scattering_by_density_of_states_microvolt_per_K": {"300 K": [-483, -288, -115, -20], "600 K": [-178, -370, -187, -45], "900 K": [133, -142, -230, -73]}, "seebeck_coefficient_by_axis_microvolt_per_K": {"a": {"300 K": [-537, -340, -158, -47], "600 K": [-458, -431, -242, -92], "900 K": [-88, -345, -295, -130]}, "c": {"300 K": [-532, -335, -152, -36], "600 K": [-535, -419, -228, -67], "900 K": [-135, -353, -270, -92]}}, "conductivity_over_relaxation_time_1e18_per_ohm_m_s": {"300 K": [0.066, 0.66, 6.4, 55], "600 K": [0.078, 0.62, 6.1, 53], "900 K": [0.51, 0.77, 5.7, 51]}, "conductivity_over_relaxation_time_by_axis_1e18_per_ohm_m_s": {"a": {"300 K": [0.083, 0.82, 8.1, 71], "600 K": [0.1, 0.78, 7.7, 70], "900 K": [0.67, 0.99, 7.4, 68]}, "c": {"300 K": [0.032, 0.32, 3.1, 23], "600 K": [0.034, 0.28, 2.8, 21], "900 K": [0.19, 0.32, 2.4, 19]}}, "undoped_seebeck_coefficient_microvolt_per_K": {"300 K": 93, "600 K": -13, "900 K": -46}, "undoped_seebeck_coefficient_with_scattering_by_density_of_states_microvolt_per_K": {"300 K": 671, "600 K": 295, "900 K": 162}, "undoped_seebeck_coefficient_by_axis_microvolt_per_K": {"a": {"300 K": 167, "600 K": 15, "900 K": -40}, "c": {"300 K": -658, "600 K": -246, "900 K": -87}}, "undoped_conductivity_over_relaxation_time_1e18_per_ohm_m_s": {"300 K": 0.0001, "600 K": 0.049, "900 K": 0.51}, "undoped_conductivity_over_relaxation_time_by_axis_1e18_per_ohm_m_s": {"a": {"300 K": 0.00014, "600 K": 0.066, "900 K": 0.67}, "c": {"300 K": 2.8e-05, "600 K": 0.016, "900 K": 0.19}}, "undoped_carriers_of_each_sign_per_cm3": {"300 K": 670000000000000.0, "600 K": 3.8e+17, "900 K": 4.4e+18}, "fermi_level_above_the_conduction_band_bottom_eV": {"300 K": [-0.1, -0.03, 0.04, 0.23], "600 K": [-0.24, -0.13, 0.0, 0.22], "900 K": [-0.3, -0.23, -0.06, 0.2]}, "conductivity_mass_in_electron_masses": {"300 K": [0.43, 0.43, 0.44, 0.51], "600 K": [0.46, 0.46, 0.47, 0.53], "900 K": [0.49, 0.49, 0.5, 0.55]}, "seebeck_mass_in_electron_masses": {"300 K": [1.4, 1.4, 1.4, 1.5], "600 K": [1.4, 1.4, 1.4, 1.6], "900 K": [1.5, 1.5, 1.5, 1.6]}, "highest_power_factor_over_relaxation_time_1e10_W_per_m_K2_s": {"300 K": 16, "600 K": 44, "900 K": 81}, "doping_at_that_power_factor_per_cm3": {"300 K": 1e+20, "600 K": 4e+20, "900 K": 9e+20}, "seebeck_coefficient_at_that_power_factor_microvolt_per_K": {"300 K": -137, "600 K": -132, "900 K": -132}, "gap_of_these_bands_eV": 0.53}, "structure": {"cell": {"a": 3.754, "c": 19.073}, "sites": [["Hf", "3a", 0, 0, 0], ["Se", "6c", 0, 0, 0.2517]], "relaxed_in": "r²SCAN+rVV10", "starting_structure": "a calculated one from the Alexandria database"}, "ground_state": {"method": "r²SCAN+rVV10", "program": "dft", "energy_above_hull_meV_per_atom": 9, "magnetic_order": "none"}, "notes_on_the_results": {"notes": ["The undoped crystal's own electrons and holes change the coefficient by 10 μV/K or more up to 10¹⁸ per cm³ at 600 K and up to 10¹⁹ at 900 K, and the second set's often at heavier doping and lower temperature too. Those values hang on the gap, and on giving electrons and holes the same relaxation time. r²SCAN usually makes a gap too narrow. HSE06 gives these bands a gap of 0.83 eV.", "The bands have a gap of 0.53 eV, against a gap of 0.70 eV without spin–orbit coupling.", "Within 0.3 eV of their bottom, the conduction bands have minima at the zone-boundary point k = (0, 0.5, 1) (3 valleys). Here k is in the reciprocal axes of the conventional cell. Valleys with a barrier of under 15 meV between them count as one.", "The undoped values hang on the gap, and the coefficient above all on the assumption that electrons and holes have the same relaxation time. At 600 and 900 K the two sets disagree even in its sign, so the bands alone don't settle it. At 300 K they hold only for a perfect crystal, since a real one's defects can outnumber so few carriers. At 300 K the coefficient can be tens of μV/K off, since the sums count no state over 18 kT from the Fermi level.", "The remaining notes are on the crystal's structure and ground state.", "The crystal lies 9 meV per atom above another structure of this formula, one from the Materials Project in space group P-3m1.", "At its size, the gap in r²SCAN+rVV10 is typically 20 to 40% too narrow, by our tests, and can be under half the real one."]}, "run_times": {"this_property": ["r²SCAN single point, 2 runs (3 atoms): 5 s (108 k-points) and 6 s (500 k-points) on 4 vCPUs (AMD EPYC).", "r²SCAN single point with band energies, 2 runs (3 atoms, 256 k-points): 5 s (bands at 8 k-points) and 6 s (bands at 154 k-points) on 4 vCPUs (AMD EPYC).", "r²SCAN+SOC single point with band energies (3 atoms, 256 k-points, bands at 58 k-points): 16 s on 4 vCPUs (AMD EPYC).", "r²SCAN+SOC single point with band energies, 2 runs (3 atoms, 256 k-points): 7 s (bands at 154 k-points) and 9 s (bands at 139 k-points) on 16 vCPUs (AMD EPYC).", "BoltzTraP2, band interpolation and Boltzmann transport (3 atoms, 5 bands, 311 irreducible k-points): 5 s on 4 vCPUs (AMD EPYC).", "BoltzTraP2, band interpolation and search for valleys (3 atoms, 5 bands, 311 irreducible k-points): 4 s on 4 vCPUs (AMD EPYC).", "Together these used 7.4 vCPU-minutes."]}}